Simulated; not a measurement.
{"formula": "C8H12O4S", "space_group": "P2_1", "property": "effective masses", "method": {"name": "r²SCAN+rVV10 without spin–orbit coupling or phonons, as the bare bands' conductivity masses, averaged over each edge's carriers at 300 K", "program": "The DFT code and BoltzTraP2 26.3.1"}, "notes": ["A carrier's mass is the harmonic mean over directions.", "The distance to the next band is the least at one k-point, among the states within 0.1 eV of the edge.", "A density-of-states mass gives the effective density of states at 300 K, and can lie under the conductivity mass where a band isn't parabolic.", "Coordinates of k are in the reciprocal axes of the conventional cell.", "The remaining notes are on the crystal's structure and ground state.", "In a crystal of molecules, the gap in r²SCAN+rVV10 was typically 35 to 45% narrower than by G₀W₀ in our tests."], "structure": {"cell": {"a": 6.436, "b": 9.194, "c": 7.746, "beta": 105.57}, "sites": [["C", "2a", 0.0737, 0.003, 0.1495], ["C", "2a", 0.0924, 0.9002, 0.0004], ["C", "2a", 0.0992, 0.9248, 0.3297], ["C", "2a", 0.2549, 0.2215, 0.4634], ["C", "2a", 0.3522, 0.1036, 0.3726], ["C", "2a", 0.3904, 0, 0.8688], ["C", "2a", 0.4079, 0.6207, 0.5995], ["C", "2a", 0.458, 0.8862, 0.0128], ["H", "2a", 0.0211, 0.4615, 0.6038], ["H", "2a", 0.0394, 0.3217, 0.0289], ["H", "2a", 0.0809, 0.5599, 0.8945], ["H", "2a", 0.0889, 0.8069, 0.3159], ["H", "2a", 0.0814, 0.2057, 0.4399], ["H", "2a", 0.2807, 0.3273, 0.4091], ["H", "2a", 0.3309, 0.2239, 0.6074], ["H", "2a", 0.326, 0.6153, 0.4566], ["H", "2a", 0.3489, 0.5338, 0.6693], ["H", "2a", 0.3719, 0.7264, 0.6487], ["H", "2a", 0.4578, 0.9733, 0.7575], ["H", "2a", 0.4498, 0.1059, 0.9234], ["O", "2a", 0.2489, 0.1033, 0.1834], ["O", "2a", 0.2917, 0.822, 0.0587], ["O", "2a", 0.3113, 0.9624, 0.431], ["O", "2a", 0.3588, 0.3489, 0.9187], ["S", "2a", 0.1003, -0.006, 0.7939]], "relaxed_in": "r²SCAN+rVV10", "starting_structure": "a measured one from the Crystallography Open Database"}, "values": {"electron_mass_mₑ": 6.1, "electron_masses_by_direction_mₑ": {"along b": 4.2, "at 17° from the normal to the bc plane": 6.0, "at 17° from c": 12}, "electron_density_of_states_mass_mₑ": 6.2, "effective_density_of_conduction_states_at_300_K_per_cm3": 3.9e+20, "conduction_bottom_at": "zone-boundary point k = (0.5, 0, −0.5)", "distance_to_the_next_conduction_band_eV": 0.0, "hole_mass_mₑ": 9.1, "hole_masses_by_direction_mₑ": {"at 2° from c": 4.6, "along b": 14, "at 2° from the normal to the bc plane": 25}, "hole_density_of_states_mass_mₑ": 8.1, "effective_density_of_valence_states_at_300_K_per_cm3": 5.8e+20, "valence_top_at": "zone-boundary point k = (0, 0, 0.5)", "distance_to_the_next_valence_band_eV": 0.0}, "ground_state": {"method": "r²SCAN+rVV10", "program": "dft", "energy_above_hull_meV_per_atom": 197, "magnetic_order": "none"}, "notes_on_the_results": {"notes": ["The remaining notes are on the crystal's structure and ground state.", "Its volume ends 6% smaller than in the measured structure from which it began. The calculation leaves out thermal and zero-point expansion."], "on_the_method": {"known_error": "We have no test on crystals of molecules or on bands as narrow as its electrons' and holes', whose masses depend strongly on the functional, and whose real carriers often hop as small polarons."}}, "run_times": {"this_property": ["r²SCAN+rVV10 single point with band energies, 5 runs (50 atoms, 24 k-points): from 18 s (bands at 42 k-points) to 60 s (bands at 320 k-points) on 16 vCPUs, summing to 3.4 min.", "BoltzTraP2, band interpolation and Boltzmann transport (50 atoms, 4 bands, 534 irreducible k-points): 4 s on 4 vCPUs (AMD EPYC).", "Together these used 54 vCPU-minutes."]}}